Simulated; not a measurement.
{"formula": "La12Co6Bi", "space_group": "Im-3", "property": "magnetocrystalline anisotropy and orbital moments", "method": {"name": "r²SCAN with spin–orbit coupling, in the projected form, by second variation, summed by tetrahedra", "program": "dft", "known_error": "On 20 ferromagnetic metals in our tests, given their measured structures and orders, it had the measured easy direction for 16 and the anisotropy constant within a factor of two for 10, but another order can reverse its sign. r²SCAN has no unique form for spins that can tilt. On 60 random magnets with small cells, in the DFT code but with smearing, older PAW data and coarser k-meshes, the spin–orbit part in its multicollinear form, which we trust less, differed from the projected form's by a median of 21%, and had the other sign for 6. In the projected form, second variation came within 10% of self-consistent runs for 56 of the 58 of those that had both."}, "notes": ["In the calculated order, spins are parallel out to 2.27 Å, and opposed in 2/3 of the Co–Co pairs at 4.14 Å. The real crystal's pattern can be another.", "With so heavy an element, second variation can be a third off a self-consistent result.", "The anisotropy is for 0 K, and includes the dipolar energy. We haven't tested the orbital moments against measurements.", "The remaining notes are on the crystal's structure and ground state.", "r²SCAN puts the magnetic metals Cr, Fe and Co too low in energy beside many of their compounds, so one that has been made can seem unstable, most of all where that element is among its competing phases.", "r²SCAN can give a metal moments that are too large, or that the real one lacks, and can choose the wrong order."], "caution": "The crystal's structure or ground state is in some doubt; see the notes after the results.", "structure": {"cell": {"a": 10.235}, "sites": [["La", "24g", 0, 0.1936, 0.3132], ["Co", "12e", 0.1111, 0, 0.5], ["Bi", "2a", 0, 0, 0]], "relaxed_in": "r²SCAN", "starting_structure": "a calculated one from the Alexandria database"}, "values": {"anisotropy_constant_MJ_per_m3": 0.15, "anisotropy_energy_meV_per_magnetic_atom": 0.081, "easy_axis": "b", "hard_axis": "c", "direction_is_clear_of_the_k_point_error": true, "orbital_moments_μB": {"spins along b": {"La": -0.003, "Co": 0.04}, "spins along a": {"La": -0.003, "Co": 0.043}}}, "ground_state": {"method": "r²SCAN", "program": "dft", "energy_above_hull_meV_per_atom": 64, "magnetic_order": "ferrimagnetic"}, "notes_on_the_results": {"notes": ["Spin–orbit coupling is added to the collinear state by second variation. In r²SCAN the spin moments within atomic spheres are La 0.01, −0.01 and −0.08; Co 0.89, 0.81 and −0.93 μB.", "The easiest direction is b. Spins along a cost 0.081 meV per magnetic atom more, and along c, the hardest, 0.098. The barrier between the first two is K = 0.146 MJ/m³, to within about 0.007 from the k-points and how they are summed. The order has less symmetry than the crystal, and these directions are for one of its domains.", "In meV per magnetic atom, the energy along a less that along b is made of +0.088 from spin–orbit coupling in second variation with smearing, −0.006 from removing the smearing and +0.000 from the dipolar fields between the atoms (without a sample's shape). Half the change in each element's spin–orbit energy is La +0.036, Co +0.019, Bi +0.030. That splits what two elements cause together equally between them, and would add up to the first part if second order were exact.", "Orbital moments are means over a site's atoms, projected on orthogonalised (Löwdin) atomic orbitals, in second variation, and positive where parallel to the atom's spin.", "The dipolar part is summed over the spin density of the run without spin–orbit coupling. It leaves out each atom's field on itself, taking an atom to be all the points that lie nearest to it. With touching spheres as the atoms, it would be −0.001 meV per magnetic atom, in place of +0.000.", "In its projected form, r²SCAN sees the spin density only along the direction that is being tested, so a tilt of the spins away from that direction has no exchange field.", "The finest k-mesh has 1,000 points. The directions' energies are summed on it by tetrahedra, which have no smearing but converge more slowly with the k-mesh. The density, the spin and orbital moments and the elements' shares have a Gaussian smearing of 0.1 eV. The PAW data and the cutoff, of 561 eV, are the defaults of the DFT code.", "The remaining notes are on the crystal's structure and ground state.", "A non-collinear magnetic order, of which none was calculated, is likely to be lower."]}, "run_times": {"this_property": ["r²SCAN single point (19 atoms, 5×5×5 k-mesh, spin-polarised): 2.6 min on 8 vCPUs (Intel Xeon).", "NumPy and SciPy, dipolar sum over the spin density: 30 s on 8 vCPUs (Intel Xeon).", "r²SCAN single point with force-theorem magnetic anisotropy, continued from the converged state (19 atoms, 5×5×5 k-mesh, 10×10×10 k-mesh for the non-self-consistent bands, spin-polarised): 24 min on 8 vCPUs (Intel Xeon).", "Together these used 3.7 vCPU-hours."]}}